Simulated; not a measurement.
{"formula": "BaSr3O4", "space_group": "Cmmm", "property": "point defect", "of": {"defect": "Li on Sr's site", "site": ["Sr", "4f", 0.25, 0.25, 0.5]}, "method": {"name": "HSE06 supercell at one k-point, with the atoms held where r²SCAN left them after a search in PBEsol, and corrected for its size", "program": "VASP 6.6.1, with our DFT code for the band gap and the permittivities, and pydefect 0.10.1 for the correction", "known_error": "Only two deep acceptors' levels were checked, which were 0.06 and 0.13 eV deeper than measured; it binds localised holes less deeply than our study in r²SCAN, by up to 2 eV in the widest gaps."}, "notes": ["Charges from +1 to −1 were calculated, in a supercell of 48 atoms whose images lie 9.8 Å apart. There, at one mean-value k-point, away from Γ, VASP relaxed eleven defect structures with PBEsol, and then, with r²SCAN, the best at each charge that the defect held. A relaxation stops, often at its first step in the second functional, once it is predicted to gain under 4 meV more in the first or 8 meV in the second, and that gain is counted. One that runs out of steps may have up to 50 meV left. The size correction (after Kumagai and Oba) uses a static permittivity of 23 to 25 by axis. Of two sites it is on the one that is lowest at a charge of −1, by 0.64 eV in PBEsol. Its other charges were started only there, and on another site its levels may differ.", "This Li has no valence electron left to give once the defect's charge is −1, so at +1 the further holes are on the host's atoms. Only the nearest neighbours are listed, so longer bonds may be left out.", "The remaining notes are on the crystal's structure and ground state.", "The gap in r²SCAN is typically 20 to 30% too narrow, by our tests."], "caution": "Some of these results are doubtful; see the notes after them.", "values": {"host_band_gap_eV": 4.17, "stable_charges": null, "transition_levels": [{"charges": "+1/-1", "above_valence_band_eV": null, "below_conduction_band_eV": null}]}, "structure": {"cell": {"a": 7.45, "b": 10.521, "c": 3.715}, "sites": [["Ba", "2a", 0, 0, 0], ["Sr", "2b", 0.5, 0, 0], ["Sr", "4f", 0.25, 0.25, 0.5], ["O", "4h", 0.261, 0, 0.5], ["O", "4i", 0, 0.255, 0]], "relaxed_in": "r²SCAN", "starting_structure": "a calculated one from the Alexandria database"}, "ground_state": {"method": "r²SCAN", "program": "our DFT code", "energy_above_hull_meV_per_atom": 26, "magnetic_order": "none"}, "notes_on_the_results": {"notes": ["VASP then ran HSE06 on three of the defect's structures and on the perfect cell, with the atoms held. Those are the states that were stable in r²SCAN or might become so, and the hybrid hasn't tested any other charge. The valence-band top is the perfect cell's highest level, moved by r²SCAN's step from its k-point to the true top, and the gap of 4.2 eV is HSE06's by our DFT code.", "As the Fermi level rises through the gap, the defect's charge seems to go from +1 to −1. (+1/−1) isn't settled: at a charge of 0, the study in r²SCAN, with self-interaction taken out, traps its hole, and the hybrid binds it less than that study does, and by under 0.6 eV if at all, on a structure from that study. Whatever that state's energy, the charges +1 and −1 cross 0.53 eV above the valence-band top and 3.64 eV below the conduction-band bottom, so the acceptor level is at least that deep. The charge of +1 may not be stable at all, since the state at a charge of 0 may lie lower.", "Counting from the valence-band top, the study from r²SCAN's energies, in the same gap, has (+1/0) unsettled at 0.21 eV; (0/−1) at 0.71 eV. That study's energy at a charge of 0 isn't plain r²SCAN's, whose self-interaction tends to spread a carrier. The trapped hole's energy is taken from its orbital, as calculated in the same structure without that carrier.", "At a charge of −1, it has 3 O at 2.02 to 2.28 Å, where Sr had 6 O at 2.63 Å (of which 3 O are now 3.45 to 3.61 Å away), and lies 0.9 Å off the site. At a charge of +1, it has 3 O at 2.00 to 2.05 Å, where Sr had 6 O at 2.63 Å (of which 3 O are now 2.83 to 3.62 Å away), and lies 0.9 Å off the site, and one O atom has moved 2.7 Å off its site, and two O have formed a bond of 1.50 Å.", "At a charge of +1, HSE06 leaves a force of 0.8 eV/Å, net of any in the perfect cell, on an atom, so that state might gain up to some tenths of an eV by relaxing. With self-interaction taken out, the study in r²SCAN traps a hole 0.71 eV from the valence-band top, at a charge of 0. Methods can differ by half an eV or more on such a carrier, even on one structure.", "These further numbers aren't settled. A state at a charge of 0 isn't counted, since a carrier is bound less than in r²SCAN with its self-interaction taken out. If it is counted, then by HSE06's own states, at +1, 0 and −1, the metastable (0/−1) lies 0.34 eV above the valence-band top.", "HSE06 often makes so wide a gap too narrow, by a few tenths of an eV or, in the widest, by over 2 eV, so levels may lie further from one edge or both than is given, and one just inside the true gap may be missed.", "The remaining notes are on the crystal's structure and ground state.", "Learned potentials relaxed some other structures of this formula and put them higher, and DFT didn't calculate them, so one may still be lower."]}, "run_times": {"this_property": ["Our DFT code, r²SCAN single point (8 atoms, 54 k-points): 6 s on 4 vCPUs (AMD EPYC).", "Our DFT code, HSE06 single point with band energies (8 atoms, 45 k-points, bands at 3 k-points): 23 s on 16 vCPUs (AMD EPYC).", "Our DFT code, r²SCAN single point with band energies (8 atoms, 128 k-points, bands at 4 k-points): 5 s on 4 vCPUs (AMD EPYC).", "Our DFT code, r²SCAN DFPT Γ-point phonons, permittivity and Born charges with their ground state (8 atoms, 54 k-points, further k-points of its own for the field's response): 15 s on 16 vCPUs (AMD EPYC).", "pydefect, finite-size charge corrections, 20 runs: 2 to 3 s each on 4 vCPUs, summing to 43 s.", "Its runs, timed or not, include those on the perfect crystal, and the semilocal search for the defect's structures."]}}